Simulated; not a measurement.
{"formula": "BaBe2MnF8", "space_group": "C2/m", "property": "relaxed structure and formation energy", "method": {"name": "r²SCAN+U (U = 1.7 eV on Mn)", "program": "dft", "known_error": "On oxides and halides with a U in our tests, it missed measured formation enthalpies by 0.03 eV per atom and volumes by 1% on average. Its competing phases and elements may have used any of our builds. Put on one zero, their energies agreed within 0.13 meV per atom in nine of ten, but about one magnetic run in fifty ended in another state."}, "notes": ["A learned potential took the relaxation's first steps, and DFT finished it. No distortion of lower symmetry was looked for, except any that an order of spins or orbitals brings, so the crystal may be unstable against one.", "The hull is built from a list of measured and predicted phases of these elements, in the same method. Most of those were relaxed by a learned potential and then loosely by DFT, which in a few left the potential's cell as it was.", "The energies of the metals with a U, and of O₂, F₂ and Cl₂, each have a shift that is fitted to measured formation enthalpies.", "In our tests on fluorides of Cr and Co, the method favoured the metal's higher valence by about 0.2 eV per metal atom, which bears on the energy above the hull.", "A label such as F1 counts that element's sites, in the structure's order.", "The formation energy is relative to bcc Ba, hcp Be, Mn's fitted energy and F₂'s fitted energy.", "Our list of phases has no other structure of this formula, so none was compared.", "In our tests on five chlorides and bromides, the gap in r²SCAN with a U was up to 1.5 eV too narrow. We have tested no fluoride, whose gap may be several eV too narrow.", "r²SCAN+U can choose the wrong magnetic order, or give one to a crystal that really has none."], "caution": "Some of these results are doubtful; see the notes after them.", "values": {"formation_energy_eV_per_atom": -3.561, "energy_above_hull_meV_per_atom": 36, "band_gap_eV": 4.69, "gap_is_direct": false, "least_direct_gap_eV": 4.79, "density_g_per_cm3": 3.56, "volume_Å3_per_atom": 14.07, "magnetic_order": "ferromagnetic", "kind_of_order_is_decided_in_this_method": false, "net_moment_μB_per_formula_unit": 5.0, "dimensions_of_bonding": 3, "is_polar": false, "nearest_neighbours_Å": {"Be–F": 1.51, "Mn–F": 2.05, "Ba–F": 2.65}, "neighbours": {"Ba": "10 F (4 at 2.65, 2 at 2.72 and 4 at 3.12 Å)", "Be": "4 F (1 at 1.51, 2 at 1.56 and 1 at 1.57 Å) [BeF₄ tetrahedron, angles 106 to 117°]", "Mn": "6 F (2 at 2.05 and 4 at 2.16 Å) [MnF₆ octahedron, angles 79 to 101°]", "F1": "1 Be at 1.51 Å and 1 Mn at 2.05 Å", "F2": "1 Be at 1.57 Å and 3 Ba (1 at 2.72 and 2 at 3.12 Å)", "F3": "1 Be at 1.56 Å, 1 Mn at 2.16 Å and 1 Ba at 2.65 Å"}, "shortest_distances_of_other_pairs_Å": {"Be–Mn": 3.37, "Ba–Be": 3.54, "Ba–Mn": 3.92}, "lowest_mixture_of_other_formulas": [{"formula": "BaBeF4", "space_group": "Pnma", "share_of_atoms": 0.5, "formation_energy_eV_per_atom": -3.955, "structure_is_from": "the Materials Project"}, {"formula": "BeMnF4", "space_group": "I4_1/amd", "share_of_atoms": 0.5, "formation_energy_eV_per_atom": -3.239, "structure_is_from": "our own calculations"}], "energy_above_that_mixture_meV_per_atom": 36}, "structure": {"cell": {"a": 8.117, "b": 5.319, "c": 7.844, "beta": 94.68}, "sites": [["Ba", "2a", 0, 0, 0], ["Be", "4i", 0.3783, 0, 0.7206], ["Mn", "2c", 0, 0, 0.5], ["F", "4i", 0.2482, 0, 0.5709], ["F", "4i", 0.3139, 0, 0.9035], ["F", "8j", 0.0134, 0.2595, 0.2897]], "relaxed_in": "r²SCAN+U (U = 1.7 eV on Mn)", "before_relaxation": {"source": "a calculated one from the Alexandria database", "space_group": "C2/m", "cell": {"a": 8.329, "b": 5.399, "c": 7.915, "beta": 93.97}, "sites": [["Ba", "2a", 0, 0, 0], ["Be", "4i", 0.3724, 0, 0.7229], ["Mn", "2c", 0, 0, 0.5], ["F", "4i", 0.2417, 0, 0.5779], ["F", "4i", 0.3108, 0, 0.9073], ["F", "8j", 0.0217, 0.26, 0.2904]]}}, "notes_on_the_results": {"notes": ["Another state ties with parallel spins, which are shown by convention.", "The lowest orders that were compared lie within 1 meV per magnetic atom of each other, so in this method the crystal would order only below about 10 K, if at all, unless other pairs of spins couple more strongly.", "Through its 10 F, Ba shares edges with 6 Ba, 4 Be and 2 Mn, and corners with 2 Be. Through its 4 F, Be shares edges with 2 Ba, and corners with 1 Ba and 3 Mn. Through its 6 F, Mn shares edges with 2 Ba, and corners with 6 Be.", "The magnetic order is undecided, since the lowest states are too close to rank with confidence.", "The gap depends on the order: in r²SCAN+U and on the same k-points, another state, with opposed spins and no net moment, has a gap that is 0.12 eV wider.", "Occupations of the d shells' natural orbitals, out of 1 for each spin, with U = 1.7 eV on Mn: Mn, majority 1.00 × 4, 0.99 and minority 0.07, 0.06, 0.02 × 3.", "The band gap is indirect, from the zone-boundary point k = (0.5, 0.5, −0.5) to Γ. Both edges of the gap belong to the majority spin. The least direct gap within one spin lies at Γ. Here k is in the reciprocal axes of the conventional cell."]}, "run_times": {"relaxation_and_ground_state": ["The learned potential PET-OMat, first guess at the structure, which DFT may not use (12 atoms): 8 s on 4 vCPUs (AMD EPYC).", "r²SCAN+U single point, 7 runs (spin-polarised): from 9 s (12 atoms, 63 k-points, light settings) to 22 s (24 atoms, 30 k-points, light settings) on 4 vCPUs (Intel Xeon), summing to 1.8 min.", "r²SCAN+U single point, 7 runs (spin-polarised): from 6 s (24 atoms, 36 k-points, light settings) to 30 s (24 atoms, 120 k-points) on 16 vCPUs (Intel Xeon), summing to 86 s.", "r²SCAN+U relaxation (12 atoms, 48 k-points, spin-polarised, 7 steps): 11 s on 16 vCPUs (Intel Xeon).", "r²SCAN+U single point with band energies, 2 runs (12 atoms, 240 k-points, spin-polarised): 19 s (bands at 30 k-points) and 29 s (bands at 131 k-points) on 16 vCPUs (Intel Xeon).", "Together these used 46 vCPU-minutes."]}}